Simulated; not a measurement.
{"material": "amorphous Sn₀.₈B₀.₂O₁.₃₈N₀.₃₅ on GaN", "family": "amorphous insulators on GaN and silicon carbide", "design": {"channel": "GaN", "host": "Sn", "guest": "B", "share": 0.2, "nitrogen": 0.2}, "what": "one cell of amorphous Sn₀.₈B₀.₂O₁.₃₈N₀.₃₅", "formula": "Sn32B8N14O55", "method": "Quenched from the melt with the learned potential PET-MAD, which also gave the vibrations, and relaxed with its cell in r²SCAN (our DFT code). The gap with vibrations is from one snapshot, so its difference from the gap at rest is noisy. A gap is at Γ. It passes over one filled level for every 20 anions, and up to as many empty ones that are spread over fewer than ten atoms. The optical permittivity is from r²SCAN in VASP.", "check_against_measurements": {"summary": "Barriers for holes were compared with 18 photoemission values from three groups, mostly of simple oxides on GaN. A change of insulator within one group's values was 0.63 eV off, against 1.03 eV for predicting no change, but among the metal oxides alone it was hardly better than predicting no change. Barriers for electrons failed the same check (1.6 eV off, no better than no change), and oxynitrides, the interface's own dipole and the other properties are unchecked.", "properties": {"barrier for holes": {"bar": "missed, with an error in a change of 0.63 eV, where 0.5 was allowed and predicting no change gives 1.03", "least_change_taken_as_resolved": "0.65 eV"}}, "failed": {"barrier for electrons": "an error in a change of 1.63 eV, against a bar of 0.50 and 1.60 for predicting no change"}}, "caveats": ["By our own rule, a cell is partly crystallised if its cations' strongest Bragg peak is over half a perfect crystal's. Glassy ones have 0.15 to 0.4 of it, and some lie between.", "The hybrid's gaps of these glasses can miss those of real films by about 2 eV either way. Silica's is 9.9 eV against a measured 8.9 (Afanas'ev and Stesmans, 2000), and MgO's barriers on GaN are 2.3 eV for holes and 0.1 for electrons, against a measured 1.2 and 2.8 (Supardan and colleagues, 2019)."], "caution": "Some of these results are doubtful; see the notes after them.", "quench_ps": 15.3, "partly_crystallised": false, "density_g_cm3": 5.814, "optical_permittivity_zz": 12.82, "gap_ev": {"r2scan": 2.648, "hse06": 3.166, "dielectric_dependent_pbe0": 2.635, "dielectric_dependent_pbe0_with_vibrations": 2.616}, "cations": {"B": {"anions_around": 3.25, "median_bond_angstrom": 1.412}, "Sn": {"anions_around": 5.656, "median_bond_angstrom": 2.107}}, "largest_force_left_ev_angstrom": 0.079, "structure_from_learned_potential": {"lattice_angstrom": [[11.318, 0.0, 0.0], [0.0, 11.318, 0.0], [0.0, 0.0, 11.318]], "sites_fractional": [["Sn", 0.314, 0.7145, 0.5866], ["B", 0.4889, 0.6997, 0.1422], ["Sn", 0.8665, 0.2026, 0.5952], ["O", 0.8716, 0.7918, 0.4995], ["Sn", 0.7977, 0.6547, 0.8035], ["O", 0.1259, 0.7988, 0.3039], ["Sn", 0.8259, 0.9197, 0.6199], ["O", 0.6486, 0.9485, 0.5806], ["O", 0.2645, 0.9103, 0.0064], ["N", 0.574, 0.4035, 0.3241], ["O", 0.2392, 0.7046, 0.7787], ["Sn", 0.3658, 0.3522, 0.9702], ["O", 0.7323, 0.1766, 0.9575], ["N", 0.8392, 0.0725, 0.7195], ["O", 0.3723, 0.7021, 0.1172], ["O", 0.1738, 0.0874, 0.0536], ["Sn", 0.0646, 0.2253, 0.0893], ["O", 0.8114, 0.5098, 0.3045], ["B", 0.5572, 0.8967, 0.098], ["Sn", 0.4509, 0.2803, 0.2719], ["B", 0.6349, 0.133, 0.259], ["Sn", 0.0778, 0.6282, 0.74], ["N", 0.4061, 0.7022, 0.426], ["O", 0.0784, 0.2569, 0.275], ["O", 0.0748, 0.9076, 0.1212], ["N", 0.0921, 0.5216, 0.2056], ["O", 0.2157, 0.3247, 0.6187], ["Sn", 0.9625, 0.4138, 0.2721], ["Sn", 0.1116, 0.305, 0.7723], ["O", 0.5919, 0.1967, 0.1674], ["N", 0.4845, 0.7639, 0.6572], ["Sn", 0.4849, 0.6039, 0.8062], ["N", 0.9139, 0.5547, 0.7112], ["O", 0.3258, 0.3481, 0.3804], ["Sn", 0.6291, 0.4551, 0.1361], ["O", 0.3138, 0.9952, 0.7226], ["Sn", 0.9324, 0.1236, 0.3378], ["O", 0.9791, 0.7688, 0.7845], ["Sn", 0.5724, 0.8655, 0.7822], ["O", 0.8336, 0.0607, 0.4758], ["Sn", 0.7741, 0.0565, 0.0782], ["Sn", 0.4958, 0.5563, 0.3827], ["O", 0.0908, 0.13, 0.7263], ["O", 0.0827, 0.9477, 0.9122], ["O", 0.2353, 0.8791, 0.5108], ["N", 0.5121, 0.0298, 0.797], ["Sn", 0.7223, 0.3947, 0.4353], ["Sn", 0.7931, 0.6807, 0.3699], ["O", 0.8597, 0.4375, 0.5386], ["O", 0.2811, 0.2847, 0.8254], ["O", 0.0172, 0.2209, 0.9136], ["O", 0.0259, 0.927, 0.5994], ["Sn", 0.3424, 0.0413, 0.108], ["O", 0.6613, 0.576, 0.4656], ["O", 0.4456, 0.3854, 0.1231], ["O", 0.1115, 0.474, 0.8455], ["O", 0.0136, 0.2062, 0.488], ["O", 0.1978, 0.346, 0.0425], ["O", 0.7297, 0.0572, 0.2495], ["N", 0.4394, 0.1421, 0.6181], ["O", 0.6231, 0.9679, 0.0216], ["O", 0.2255, 0.114, 0.4768], ["Sn", 0.0884, 0.492, 0.0257], ["O", 0.4744, 0.947, 0.1693], ["O", 0.9287, 0.1218, 0.1504], ["Sn", 0.051, 0.8072, 0.4693], ["Sn", 0.5665, 0.1516, 0.9145], ["Sn", 0.5991, 0.1125, 0.5328], ["N", 0.396, 0.5457, 0.647], ["O", 0.881, 0.7501, 0.2295], ["O", 0.0822, 0.4514, 0.4435], ["O", 0.4734, 0.9664, 0.4523], ["O", 0.8445, 0.288, 0.3304], ["O", 0.8686, 0.9569, 0.9658], ["B", 0.9031, 0.447, 0.6484], ["Sn", 0.3226, 0.0003, 0.3839], ["Sn", 0.9609, 0.0665, 0.8463], ["Sn", 0.55, 0.8098, 0.4889], ["O", 0.9585, 0.3721, 0.0868], ["N", 0.111, 0.6851, 0.0161], ["O", 0.2378, 0.9551, 0.2405], ["O", 0.6628, 0.7961, 0.3605], ["N", 0.7411, 0.8158, 0.7524], ["N", 0.1349, 0.6481, 0.5594], ["O", 0.0403, 0.9792, 0.3321], ["O", 0.5736, 0.778, 0.1007], ["O", 0.536, 0.6082, 0.2102], ["Sn", 0.1744, 0.0205, 0.6197], ["B", 0.4183, 0.0546, 0.7122], ["B", 0.1148, 0.9183, 0.2458], ["Sn", 0.29, 0.7337, 0.9633], ["N", 0.4224, 0.4615, 0.5851], ["O", 0.5035, 0.3105, 0.8444], ["O", 0.8552, 0.6712, 0.9715], ["O", 0.5742, 0.1535, 0.3629], ["N", 0.6968, 0.2633, 0.5652], ["O", 0.998, 0.6349, 0.4021], ["Sn", 0.9705, 0.8033, 0.9578], ["B", 0.0761, 0.5686, 0.4688], ["O", 0.649, 0.5608, 0.8296], ["O", 0.459, 0.7603, 0.8914], ["B", 0.1448, 0.9631, 0.0231], ["Sn", 0.1726, 0.2904, 0.4441], ["Sn", 0.3942, 0.2987, 0.6848], ["Sn", 0.0397, 0.6876, 0.2015], ["O", 0.9495, 0.338, 0.6952], ["O", 0.3501, 0.137, 0.2602], ["O", 0.3698, 0.5292, 0.9218], ["O", 0.4121, 0.1673, 0.0053]]}, "structure_after_r2scan": {"lattice_angstrom": [[10.827, -0.071, 0.732], [-0.071, 11.418, 0.218], [0.732, 0.218, 11.517]], "sites_fractional": [["Sn", 0.3087, 0.7073, 0.5825], ["B", 0.4419, 0.7074, 0.1654], ["Sn", 0.8317, 0.2268, 0.5995], ["O", 0.8758, 0.803, 0.4889], ["Sn", 0.789, 0.6677, 0.8259], ["O", 0.126, 0.8211, 0.317], ["Sn", 0.826, 0.9351, 0.6159], ["O", 0.6438, 0.9238, 0.579], ["O", 0.2845, 0.9279, 0.0122], ["N", 0.587, 0.4136, 0.2973], ["O", 0.2301, 0.7018, 0.7544], ["Sn", 0.4001, 0.332, 0.9448], ["O", 0.7624, 0.1625, 0.9502], ["N", 0.799, 0.091, 0.7292], ["O", 0.3259, 0.7426, 0.1655], ["O", 0.1704, 0.0945, 0.0435], ["Sn", 0.0622, 0.2357, 0.0815], ["O", 0.8328, 0.5278, 0.3286], ["B", 0.5478, 0.8998, 0.1175], ["Sn", 0.4713, 0.2969, 0.2369], ["B", 0.6216, 0.1173, 0.2715], ["Sn", 0.0648, 0.607, 0.7475], ["N", 0.4, 0.6902, 0.4187], ["O", 0.0858, 0.2654, 0.2779], ["O", 0.0845, 0.9134, 0.1391], ["N", 0.1463, 0.5293, 0.1986], ["O", 0.2175, 0.3138, 0.6036], ["Sn", 0.9916, 0.4336, 0.2723], ["Sn", 0.1245, 0.3012, 0.7669], ["O", 0.6263, 0.1876, 0.1735], ["N", 0.487, 0.7365, 0.6466], ["Sn", 0.4593, 0.5998, 0.8002], ["N", 0.8913, 0.547, 0.7274], ["O", 0.3343, 0.3721, 0.3588], ["Sn", 0.6388, 0.5092, 0.1124], ["O", 0.3005, 0.947, 0.7512], ["Sn", 0.9355, 0.1449, 0.3469], ["O", 0.9779, 0.7444, 0.8193], ["Sn", 0.5658, 0.8486, 0.7558], ["O", 0.8034, 0.0822, 0.4852], ["Sn", 0.7657, 0.0626, 0.0996], ["Sn", 0.4527, 0.525, 0.3788], ["O", 0.0917, 0.1207, 0.7344], ["O", 0.1002, 0.9204, 0.9312], ["O", 0.2376, 0.8718, 0.5266], ["N", 0.5041, 0.0083, 0.8027], ["Sn", 0.7044, 0.4088, 0.4304], ["Sn", 0.8508, 0.7027, 0.3428], ["O", 0.8081, 0.4082, 0.5907], ["O", 0.3078, 0.2887, 0.8041], ["O", 0.0159, 0.2262, 0.9158], ["O", 0.0182, 0.9361, 0.6058], ["Sn", 0.3444, 0.0625, 0.0969], ["O", 0.6081, 0.5559, 0.4754], ["O", 0.49, 0.3819, 0.0798], ["O", 0.1179, 0.4671, 0.8438], ["O", 0.0021, 0.2056, 0.4987], ["O", 0.2243, 0.3293, 0.0366], ["O", 0.7045, 0.0304, 0.2751], ["N", 0.4029, 0.1043, 0.6331], ["O", 0.6307, 0.9628, 0.0395], ["O", 0.2395, 0.114, 0.4593], ["Sn", 0.1589, 0.5008, 0.0184], ["O", 0.4642, 0.9668, 0.1898], ["O", 0.9128, 0.1438, 0.1668], ["Sn", 0.0635, 0.8058, 0.4893], ["Sn", 0.6173, 0.1316, 0.8608], ["Sn", 0.5814, 0.0761, 0.5166], ["N", 0.3754, 0.5301, 0.648], ["O", 0.9459, 0.7299, 0.1848], ["O", 0.0741, 0.4511, 0.4464], ["O", 0.4814, 0.9362, 0.4447], ["O", 0.8494, 0.3089, 0.3525], ["O", 0.8822, 0.9633, 0.9907], ["B", 0.8812, 0.4365, 0.6782], ["Sn", 0.3592, 0.0143, 0.353], ["Sn", 0.9278, 0.0861, 0.853], ["Sn", 0.5621, 0.7651, 0.47], ["O", 0.9876, 0.3969, 0.0959], ["N", 0.1355, 0.6923, 0.0013], ["O", 0.2309, 0.993, 0.2469], ["O", 0.6894, 0.7723, 0.3351], ["N", 0.7476, 0.8257, 0.7568], ["N", 0.124, 0.6362, 0.5645], ["O", 0.0157, 0.9911, 0.3378], ["O", 0.5415, 0.7819, 0.1213], ["O", 0.4782, 0.5961, 0.1995], ["Sn", 0.1978, 0.0256, 0.6187], ["B", 0.4034, 0.0254, 0.7358], ["B", 0.1094, 0.9379, 0.2591], ["Sn", 0.2537, 0.8106, 0.8887], ["N", 0.4064, 0.453, 0.5832], ["O", 0.5492, 0.2941, 0.8084], ["O", 0.8058, 0.6904, 0.9943], ["O", 0.5283, 0.1435, 0.3618], ["N", 0.6323, 0.2512, 0.555], ["O", 0.0171, 0.6414, 0.4007], ["Sn", 0.9584, 0.7871, 0.9993], ["B", 0.0736, 0.5671, 0.4727], ["O", 0.6244, 0.5791, 0.848], ["O", 0.4327, 0.7571, 0.88], ["B", 0.1505, 0.9662, 0.0331], ["Sn", 0.1735, 0.29, 0.4427], ["Sn", 0.4503, 0.28, 0.6628], ["Sn", 0.144, 0.7062, 0.1852], ["O", 0.9476, 0.3357, 0.7066], ["O", 0.3521, 0.1692, 0.2314], ["O", 0.3517, 0.5062, 0.9289], ["O", 0.4567, 0.1634, 0.9854]]}, "notes_on_the_results": {"known_limit": "Against 12 measured cases on GaN and SiC, ten of this method's conduction edges were within about 0.8 eV, as often high as low. MgO's was about 3 eV too low, and that of an oxide of Al and Ti 1.5 eV too high. So a change in the barrier for electrons between insulators was no better than predicting none. "}, "run_times": ["r²SCAN and HSE06 on the channel's crystal in our DFT code (4 atoms): 11 s on 16 vCPUs (Intel Xeon).", "melt, quench and vibrations of the glass with PET-MAD, 6 runs (109 atoms): 1,621 to 2,051 s each on 4 vCPUs (Intel Xeon).", "r²SCAN relaxation of the glass in our DFT code, 6 runs (109 atoms): 328 to 994 s each on 16 vCPUs (AMD EPYC).", "levels of the glass in our DFT code, once with HSE06 and twice with dielectric-dependent PBE0, 5 runs (109 atoms): 245 to 490 s each on 16 vCPUs (AMD EPYC, Intel Xeon).", "melt and quench of the insulator on the channel with PET-MAD, 10 runs (299 atoms): 1,673 to 3,297 s each on 16 vCPUs (AMD EPYC).", "r²SCAN relaxation of the stack in our DFT code, 10 runs (389 atoms): 544 to 1,354 s each on 16 vCPUs (AMD EPYC)."]}